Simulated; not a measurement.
{"subject": "Diffusion of one Ag adatom on bare θ-TaN(0001), ending in Ta", "series": ["Adatoms on bare θ-TaN(0001), ending in Ta, in which the adatom changes", "Ag adatoms on bare faces of compounds and semiconductors, in which the substrate changes"], "substrate": "The cell has Ta₄₈N₃₆ and one adatom, in 10.15 × 10.15 Å at 120°, and is 24.1 Å high. The slab was cut from the bulk crystal, with 7 atomic layers, and Ta outermost on both sides. The lowest 3 are held at the bulk's places. Its lattice constants are r²SCAN+rVV10's. θ-TaN has the structure of WC, and isn't the usual hexagonal phase, ε. Barrier films are mostly cubic or amorphous. The clean slab was relaxed in each semilocal method, also from one random shake, which found nothing lower by over 0.02 eV.", "method": {"rev-vdW-DF2": "Plane-wave PAW in the DFT code, with a cutoff of 510 eV (the middle of a smooth one), 3 × 3 k-points centred on Γ, Gaussian smearing of 0.15 eV extrapolated to zero, and a dipole correction. Sites and saddles were run without spin, unless a test of each found a lower magnetic state. Each site and saddle is converged to 0.03 eV/Å on DFT's own forces, and each saddle's DFT curvature along its path is negative or nearly zero, unless a doubt says otherwise. Forces had an SCF tolerance of 1e-6 eV an atom, which is looser than the default. Each energy had the default, and the program's search for lower electronic states. In a magnetic slab that search keeps the order of the slab's moments.", "r²SCAN+rVV10": "Converged in the same way in the same cell, with a cutoff of 510 eV. rev-vdW-DF2's points didn't give its barriers, so it had a search of its own, from those paths.", "RPBE": "Converged in the same way in the same cell, with a cutoff of 510 eV. rev-vdW-DF2's points didn't give its barriers, so it had a search of its own, from those paths.", "search": "The learned potential PET-MAD-S v1.6.0 and then PET-OMat-S v1.0.0, corrected to this case's 18 rev-vdW-DF2 points, proposed the structures. From 6 unlike places it found 2 sites and traced 2 paths between sites. Exchange with the surface's atoms isn't covered. Every energy here is DFT's, but which sites a saddle joins, and the stability of each point in other directions, rest on that corrected potential.", "left_out": "The energies have no zero-point or thermal part, and no spin–orbit coupling. The cell is neutral, and the surface has no defects but those named."}, "known_errors": ["Against 87 measured barriers on flat faces, mostly of metals, r²SCAN+rVV10's median error is 26% (0.08 eV), more often too high than too low, which misses our mark of 20%. Between cases that share an adatom or a substrate and differ by over 0.1 eV, it has the right order in 169 of 186 pairs, with a mean error of 47% of the mean difference. The measurements have errors too, and those of different laboratories sometimes differ severalfold. Only 9 of them aren't on metals (Ge(001), Si(001), TiO2(110), graphene), and there the median error is 31% (0.09 eV), or 26% in PBEsol.", "Against 26 measured adsorption energies of metal atoms, nearly all on metals, r²SCAN+rVV10's median error is 26% (0.53 eV; always guessing the measured median gives 15%), and it binds too strongly in 21. That misses our mark of 10%.", "A harder search from other starts, begun on another potential, was made for 19 random cases of this sort (4 slower ones, on the less symmetric faces above all, had not ended, and may do worse). It changed 1 of 18 barriers by over 0.03 eV (+0.12 eV), and 3 more had a value in only one of the searches. Rearranged structures are only met by chance, and it met one over 0.1 eV below the usual search's lowest in 4 of those cases. In one its lowest site was 0.1 eV (3%) lower.", "Thicker or wider slabs of this sort weren't tried with an adatom."], "meanings": "An adsorption energy is from the clean slab and the free atom, and is negative where the atom binds. A barrier for hopping is the highest saddle on the lowest route that was found from the adatom's lowest site to a copy of it, less that site's energy. A structure counts as rearranged, and not as a site, if an atom of the slab has left its place, or if the adatom lies over 2 Å below where it would touch the slab from above (by covalent radii).", "doubts": ["Some of these results are doubtful; see the notes after them."], "energies_eV": {"barrier for hopping, in the easiest direction": {"rev-vdW-DF2": 0.148, "r²SCAN+rVV10": 0.152, "RPBE": 0.115}, "adsorption energy": {"rev-vdW-DF2": -3.148, "r²SCAN+rVV10": -3.477, "RPBE": -2.589}}, "agreement_between_methods": ["The barrier for hopping spans 0.037 eV among these 3 methods, or 27% of their mean size.", "The adsorption energy spans 0.888 eV among these 3 methods, or 29% of their mean size.", "They agree on the sign of each energy that more than one of them gives."], "rates_per_second": {"about": "At 25, 100, 250 and 400 °C, for crossing one copy of that saddle from the site that its barrier counts from, by transition-state theory with no tunnelling or recrossing. Every method takes rev-vdW-DF2's prefactors, which treat the adatom alone, on a held slab, as a quantum harmonic oscillator. The prefactors haven't been checked against measurements, and an error of 0.1 eV in a barrier changes a rate 49-fold at 25 °C and 5.6-fold at 400 °C.", "hopping, in the easiest direction": {"prefactor": "1.4e12, 1.4e12, 1.4e12, 1.4e12 (from vibrations of 1.8, 1.8 and 4.0 THz at the site, and 2.2 and 4.0 THz across the saddle)", "note": "The barrier is under 3 kT from 250 °C in RPBE, and from 400 °C in rev-vdW-DF2 and r²SCAN+rVV10. The motion is then no longer by separate hops, and the rate is only a scale.", "rev-vdW-DF2": "4.5e9, 1.4e10, 5.3e10, 1.1e11", "r²SCAN+rVV10": "3.8e9, 1.3e10, 4.9e10, 1.0e11", "RPBE": "1.6e10, 4.0e10, 1.1e11, 2.0e11", "fastest_over_slowest": "4.2, 3.2, 2.3, 1.9"}}, "routes_in_rev-vdW-DF2": {"barrier for hopping, in the easiest direction": "Routes of this height span the whole plane. On the corrected potential one of them has 2 moves, of 1.7 and 1.7 Å, and advances by (0.0, 2.9) Å."}, "sites_and_saddles_in_rev-vdW-DF2": {"lowest site": {"nearest_neighbours_A": "1 Ta at 2.79, 2 Ta at 2.80", "height_over_the_clean_slab's_outermost_atom_A": 2.2, "most_displaced_atom_of_the_slab": "Ta, by 0.04 Å", "adatom's_Bader_charge_e": -0.36, "adatom's_Hirshfeld_moment_muB": 0.0, "change_in_the_work_function_eV": -0.51, "atoms_around_the_adatom_A": "Ag 0.00 0.00 0.00; Ta 1.73 0.00 -2.20; Ta -0.87 -1.50 -2.19; Ta -0.87 1.50 -2.19; N 0.00 0.00 -3.64; Ta 1.69 -2.93 -2.19; Ta 1.69 2.93 -2.19; Ta -3.39 0.00 -2.19"}, "saddle of the hop": {"energy_over_the_lowest_site_eV": 0.148, "nearest_neighbours_A": "2 Ta at 2.73", "height_over_the_clean_slab's_outermost_atom_A": 2.26, "most_displaced_atom_of_the_slab": "Ta, by 0.04 Å", "adatom's_Bader_charge_e": -0.32, "adatom's_Hirshfeld_moment_muB": 0.0, "change_in_the_work_function_eV": -0.5, "adatom's_rough_share_of_the_motion_along_the_path": 0.99, "atoms_around_the_adatom_A": "Ag 0.00 0.00 0.00; Ta -1.36 0.65 -2.27; Ta 1.24 -0.86 -2.27; Ta 1.20 2.08 -2.24; Ta -1.34 -2.32 -2.24; N -0.49 -0.85 -3.72"}, "other site 1": {"energy_over_the_lowest_site_eV": 0.085, "nearest_neighbours_A": "3 Ta at 2.82", "height_over_the_clean_slab's_outermost_atom_A": 2.25, "most_displaced_atom_of_the_slab": "Ta, by 0.02 Å", "adatom's_Bader_charge_e": -0.34, "adatom's_Hirshfeld_moment_muB": 0.0, "change_in_the_work_function_eV": -0.48, "atoms_around_the_adatom_A": "Ag 0.00 0.00 0.00; Ta -1.71 0.00 -2.24; Ta 0.85 -1.48 -2.24; Ta 0.85 1.48 -2.24; Ta -1.70 -2.94 -2.24; Ta -1.70 2.94 -2.24; Ta 3.40 0.00 -2.24; N -0.85 -1.47 -3.71; N -0.85 1.47 -3.71; N 1.70 0.00 -3.71"}}, "in_the_other_searches": {"r²SCAN+rVV10": {"lowest site": {"nearest_neighbours_A": "3 Ta at 2.78", "size_of_the_adatom's_moment_muB": 0.06}, "saddle of the easiest hop": {"nearest_neighbours_A": "2 Ta at 2.71", "size_of_the_adatom's_moment_muB": 0.05}}, "RPBE": {"lowest site": {"nearest_neighbours_A": "3 Ta at 2.86", "size_of_the_adatom's_moment_muB": 0.0}, "saddle of the easiest hop": {"nearest_neighbours_A": "1 Ta at 2.78, 1 Ta at 2.79", "size_of_the_adatom's_moment_muB": 0.0}}}, "clean_surface": {"work_function_eV": {"rev-vdW-DF2": 5.22, "r²SCAN+rVV10": 5.22, "RPBE": 4.92}, "top_layer's_d_band_centre_from_the_Fermi_level_eV": {"rev-vdW-DF2": {"Ta": 1.27}}, "largest_Hirshfeld_moment_of_an_atom_muB": {"rev-vdW-DF2": 0.0, "r²SCAN+rVV10": 0.32, "RPBE": 0.0}}, "free_atom": {"moment_muB": {"rev-vdW-DF2": 1.0, "r²SCAN+rVV10": 1.0, "RPBE": 1.0}}, "notes_on_the_results": {"doubts": ["For the clean slab, the program warned in r²SCAN+rVV10 that a lower magnetic order may exist.", "For the clean slab, the program warned in r²SCAN+rVV10 that it couldn't confirm the electronic state as the lowest.", "The clean slab is magnetic in r²SCAN+rVV10 (up to 0.32 μB on an atom), but not in rev-vdW-DF2 and RPBE. That magnetism may be an error of the functional, which its values then carry."]}, "run_times": ["r²SCAN+rVV10 relaxation of a clean slab (84 atoms): 3,736 s on 16 vCPUs (AMD EPYC).", "rev-vdW-DF2 relaxation of a clean slab, 2 runs (84 atoms): 76 to 416 s each on 16 vCPUs (AMD EPYC).", "search for sites and paths on the learned potential PET-MAD-S v1.6.0 (85 atoms): 69 s on 8 vCPUs (Intel Xeon).", "rev-vdW-DF2 single points that steer the search in the DFT code, 2 runs (85 atoms): 160 to 386 s each on 16 vCPUs (AMD EPYC, Intel Xeon).", "search for sites and paths on the learned potential PET-OMat-S v1.0.0, corrected to the DFT points so far, 7 runs (85 atoms): 114 to 258 s each on 8 vCPUs (AMD EPYC, Intel Xeon).", "rev-vdW-DF2 points that settle a minimum, and its search for lower states, in the DFT code, 2 runs (85 atoms): 676 to 694 s each on 16 vCPUs (AMD EPYC, Intel Xeon).", "rev-vdW-DF2 points that settle a saddle, and its search for lower states, in the DFT code (85 atoms): 1,591 s on 16 vCPUs (AMD EPYC 9755).", "rev-vdW-DF2 single point of a clean slab, with the search for lower states, in the DFT code (84 atoms): 363 s on 16 vCPUs (AMD EPYC).", "rev-vdW-DF2 states of a free atom in the DFT code (1 atoms): 23 s on 8 vCPUs (AMD EPYC).", "rev-vdW-DF2 single points for the adatom's vibrations in the DFT code, 2 runs (85 atoms): 219 to 250 s each on 16 vCPUs (AMD EPYC).", "r²SCAN+rVV10 single point of a clean slab, with the search for lower states, in the DFT code (84 atoms): 2,567 s on 16 vCPUs (AMD EPYC).", "r²SCAN+rVV10 states of a free atom in the DFT code (1 atoms): 31 s on 8 vCPUs (AMD EPYC).", "r²SCAN+rVV10 points that settle a minimum, and its search for lower states, in the DFT code, 2 runs (85 atoms): 1,690 to 3,070 s each on 16 vCPUs (AMD EPYC, Intel Xeon).", "r²SCAN+rVV10 points that settle a saddle, and its search for lower states, in the DFT code, 2 runs (85 atoms): 2,610 to 5,762 s each on 16 vCPUs (Intel Xeon).", "RPBE relaxation of a clean slab, 2 runs (84 atoms): 134 to 441 s each on 16 vCPUs (AMD EPYC).", "RPBE single point of a clean slab, with the search for lower states, in the DFT code (84 atoms): 514 s on 16 vCPUs (AMD EPYC).", "RPBE states of a free atom in the DFT code (1 atoms): 11 s on 8 vCPUs (AMD EPYC).", "RPBE points that settle a minimum, and its search for lower states, in the DFT code, 2 runs (85 atoms): 720 to 1,454 s each on 16 vCPUs (AMD EPYC, Intel Xeon).", "RPBE points that settle a saddle, and its search for lower states, in the DFT code, 2 runs (85 atoms): 210 to 925 s each on 16 vCPUs (AMD EPYC, Intel Xeon).", "RPBE single points that steer the search in the DFT code (85 atoms): 78 s on 16 vCPUs (Intel Xeon 6975P-C)."]}